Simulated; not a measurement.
{"formula": "Hf6Fe2N", "space_group": "P2_1/c", "property": "magnetic ground state among collinear orders", "method": {"name": "r²SCAN", "program": "dft", "known_error": "On metals of V to Ni other than oxides and halides in our tests, it told rightly whether a magnet has a net moment or is an antiferromagnet in 82 of 96, made strong magnets' net moments 14% too large on average, and gave moments to 13 of 22 that have no magnetic order. Its competing phases and elements may have used any of our builds. Put on one zero, their energies agreed within 0.13 meV per atom in nine of ten, but about one magnetic run in fifty ended in another state."}, "notes": ["The moments are spins alone, and a site's is that within a sphere whose radius is about 0.4 of its atom's shortest bond.", "A label such as Hf1 counts that element's sites, in the structure's order.", "The values with spin–orbit coupling rest on a further run, with no atom moved and the spins started along c. All the others leave it out.", "Plain r²SCAN's moments in the antiferromagnetic metals that we tested were about right where the measured ones are large, but 1 to 2 μB too high where those are about 2 μB or less. Plain r²SCAN also gives moments, small or large, to many metals that have no magnetic order."], "caution": "Some of these results are doubtful; see the notes after them.", "values": {"magnetic_order": "antiferromagnetic", "kind_of_order_is_decided_in_this_method": true, "net_moment_μB_per_formula_unit": 0.0, "site_moments_μB": {"Hf1": [0.06, -0.06], "Fe": [1.24, -1.24]}, "with_spin_orbit": {"sizes_of_spin_moments_μB": {"Fe": 1.24}}, "without_it_on_the_same_k_points": {"sizes_of_spin_moments_μB": {"Fe": 1.25}}, "list_of_orders": [{"order": "the ground state's order (spins opposed in all of the Fe–Fe pairs at 3.89 Å, none at 4.36 Å and all at 4.82 Å)", "energy_meV_per_magnetic_atom": -17.3}, {"order": "spins opposed in all of the Fe–Fe pairs at 3.89 Å, all at 4.36 Å and none at 4.82 Å", "energy_meV_per_magnetic_atom": -8.5}, {"order": "spins opposed in none of the Fe–Fe pairs at 3.89 Å, all at 4.36 Å and all at 4.82 Å", "energy_meV_per_magnetic_atom": -5.7}, {"order": "spins opposed in half of the Fe–Fe pairs at 3.89 Å, all at 4.36 Å and all at 4.82 Å", "energy_meV_per_magnetic_atom": -4.8}, {"order": "parallel spins (0.9 μB on Fe)", "energy_meV_per_magnetic_atom": 0}]}, "structure": {"cell": {"a": 5.786, "b": 6.204, "c": 10.374, "beta": 122.34}, "sites": [["Hf", "4e", 0.1188, 0.0358, 0.2446], ["Hf", "4e", 0.2357, 0.6824, 0.0583], ["Hf", "4e", 0.3747, 0.1788, 0.0582], ["Fe", "4e", 0.3057, 0.099, 0.7601], ["N", "2a", 0, 0, 0]], "relaxed_in": "r²SCAN", "starting_structure": "a calculated one from the Alexandria database"}, "ground_state": {"method": "r²SCAN", "program": "dft", "energy_above_hull_meV_per_atom": 118}, "notes_on_the_results": {"notes": ["By their coarse meshes of k-points, the list's energies can be several meV off.", "Spins are opposed in all of the Fe–Fe pairs at 3.90 Å and in none at 4.40 Å. The spins form (1 0 −2) layers 2.0 to 2.7 Å apart, two up and two down.", "This is the lowest state found from 19 collinear starts. The list's distances and energies, per Fe, are from rougher runs with fewer k-points, on the structure relaxed from parallel spins. With the two compared states relaxed and with the full k-points, this state lies 19.5 meV per Fe below parallel spins. The list leaves out further states, from −0.4 up."]}}